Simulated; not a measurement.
{"formula": "BaI3", "space_group": "P-1", "property": "orbital make-up of the electronic states", "method": {"name": "r²SCAN+rVV10, with Löwdin's projections of the states", "program": "our DFT code", "known_error": "In our tests on 61 crystals, our DFT code and VASP agreed within 0.05 eV on a centre and 1 point on a share nine times in ten, but another choice of orbitals often changes a share by 10 to 60% of itself, and typically moves a centre by 0.1 eV, or by 0.3 for an early metal's d and 0.7 for a metal's p."}, "notes": ["Our DFT code projects the states on free atoms' orbitals, made orthogonal by Löwdin's method, and our own script averages over energy, so counts and shares are approximate.", "A shell's centre is the mean energy of the middle 80% of its filled states, over all its element's atoms, and its marks are the means around their 10% and 90% points. Its count includes its share of the bonds, so a formally empty shell has one too.", "Energies are from the valence-band top, and states are counted down to −17 eV. A shell may have gaps between its marks, so its centre is a mean and needn't be a level. Weight in a distant band can pull a mark far out, and the centre too.", "The shares of the highest filled and the lowest empty state are means over any states that are degenerate with them. Those within 0.3 eV can differ, since a flatter band nearby can outweigh that state.", "The rest of the states lies in shells that aren't named, such as most elements' outer s, or in no orbital, as between the atoms. Most metals' empty p shells aren't projected on, so their neighbours' counts and shares take in part of that weight.", "The empty d shell of Ba is projected on for the shares, and not for the counts.", "The d shell of Ba is wide enough to take in part of the neighbours' states, so its weight in the filled states can be too high.", "These states are calculated without spin–orbit coupling, which would split Ba 5p and I 5p.", "The remaining notes are on the crystal's structure and ground state.", "The gap of a halide in r²SCAN+rVV10 is typically 25 to 35% too narrow, by our tests."], "values": {"filled_shells": {"Ba 5p": {"electrons_per_atom": 6.0, "centre_eV": -12.47, "lower_mark_eV": -12.8, "upper_mark_eV": -11.6}, "I 5p": {"electrons_per_atom": 5.5, "centre_eV": -1.45, "lower_mark_eV": -3.3, "upper_mark_eV": -0.4}}, "shares_within_0.3_eV_of_the_valence_band_top_percent": {"I 5p": 96, "Ba 5d": 2, "the rest": 2}, "shares_within_0.3_eV_of_the_conduction_band_bottom_percent": {"I 5p": 94, "Ba 5d": 2, "the rest": 4}, "shares_of_the_highest_filled_state_percent": {"I 5p": 96, "Ba 5d": 1, "the rest": 3}, "shares_of_the_lowest_empty_state_percent": {"I 5p": 93, "Ba 5d": 3, "the rest": 4}}, "structure": {"cell": {"a": 6.553, "b": 7.24, "c": 9.242, "alpha": 111.32, "beta": 110.41, "gamma": 92.94}, "sites": [["Ba", "2i", 0.1102, 0.3779, 0.2365], ["I", "2i", 0.0516, 0.8912, 0.2215], ["I", "2i", 0.3398, 0.702, 0.6504], ["I", "2i", 0.3966, 0.6468, 0.086]], "relaxed_in": "r²SCAN+rVV10", "starting_structure": "a calculated one from the Alexandria database"}, "ground_state": {"method": "r²SCAN+rVV10", "program": "our DFT code", "energy_above_hull_meV_per_atom": 73, "magnetic_order": "none"}, "notes_on_the_results": {"notes": ["The highest energy at which Ba 5p holds most of the states is −12.27 eV, and the next band begins 0.30 eV above that."]}, "run_times": {"this_property": ["Our DFT code, r²SCAN+rVV10 single point with density of states, 2 runs (8 atoms, 4×4×4 k-mesh, 567-point k-mesh for the density of states): 26 to 79 s each on 16 vCPUs.", "Of these, the runs added for the analysis of the shells (methods run: r²SCAN+rVV10) used 21 vCPU-minutes.", "Of these, the runs added for the analysis of the band edges (methods run: r²SCAN+rVV10) used 6.9 vCPU-minutes.", "A calculation may also rest on runs that weren't added for it."]}}